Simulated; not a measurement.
{"formula": "Mg5SnO4(BO3)2", "space_group": "C2/m", "property": "band gap", "method": {"name": "HSE06, without phonons or spin–orbit coupling, but for the values that name the coupling", "program": "dft", "known_error": "In our tests on crystals other than halides to which it gave 4 to 6 eV, HSE06 missed 14 measured band gaps by 0.4 eV on average, nearly always too narrow, and 28 edges of absorption by as much, either way."}, "notes": ["Whether the gap is direct is left open, since the calculated cell is nearly 2 copies of a smaller one, whose bands it folds together.", "The change that spin–orbit coupling makes to the gap is from HSE06 made self-consistent with it."], "structure": {"cell": {"a": 18.701, "b": 6.117, "c": 15.509, "beta": 127.07}, "sites": [["Mg", "4g", 0, 0.2395, 0], ["Mg", "4h", 0, 0.2413, 0.5], ["Mg", "4i", 0.0583, 0, 0.3797], ["Mg", "4i", 0.177, 0, 0.1177], ["Mg", "4i", 0.2431, 0, 0.9981], ["Mg", "4i", 0.2451, 0, 0.5002], ["Mg", "8j", 0.1391, 0.2526, 0.782], ["Mg", "8j", 0.1429, 0.2449, 0.282], ["Sn", "4i", 0.3221, 0, 0.8843], ["Sn", "4i", 0.437, 0, 0.6136], ["B", "4i", 0.0397, 0, 0.8588], ["B", "4i", 0.1809, 0, 0.6381], ["B", "4i", 0.3161, 0, 0.3577], ["B", "4i", 0.4553, 0, 0.1391], ["O", "4i", 0.0465, 0, 0.2371], ["O", "4i", 0.0527, 0, 0.9567], ["O", "4i", 0.0959, 0, 0.5429], ["O", "4i", 0.1121, 0, 0.8552], ["O", "4i", 0.1907, 0, 0.7355], ["O", "4i", 0.2426, 0, 0.3585], ["O", "4i", 0.2572, 0, 0.6439], ["O", "4i", 0.3067, 0, 0.2629], ["O", "4i", 0.3831, 0, 0.1411], ["O", "4i", 0.4035, 0, 0.4554], ["O", "4i", 0.4473, 0, 0.044], ["O", "4i", 0.4577, 0, 0.7647], ["O", "8j", 0.0197, 0.2536, 0.6429], ["O", "8j", 0.1232, 0.254, 0.1429], ["O", "8j", 0.155, 0.2582, 0.4229], ["O", "8j", 0.2321, 0.2583, 0.0771]], "relaxed_in": "r²SCAN", "starting_structure": "a calculated one from the Alexandria database"}, "values": {"band_gap_eV": 5.91, "gap_type": null, "least_direct_gap_eV": null, "band_gap_with_spin_orbit_eV": 5.91}, "ground_state": {"method": "r²SCAN", "program": "dft", "energy_above_hull_meV_per_atom": 0, "band_gap_eV": 4.86, "band_gap_with_spin_orbit_eV": 4.86, "magnetic_order": "none"}, "run_times": {"this_property": ["HSE06 single point with band energies, 2 runs (72 atoms, 12 k-points): 23 s (bands at 1 k-point) and 38 s (bands at 5 k-points) on 32 vCPUs (AMD EPYC).", "HSE06+SOC single point with band energies (72 atoms, 12 k-points, bands at 1 k-point): 4.4 min on 32 vCPUs (AMD EPYC).", "Together these used 2.9 vCPU-hours."]}}